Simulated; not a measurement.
{"formula": "BaCuP", "space_group": "P-6m2", "property": "refractive index and optical absorption", "method": {"name": "r²SCAN by independent particles, moved to HSE06's gap, without excitons, local fields, phonons or spin–orbit coupling", "program": "dft", "known_error": "In our tests on 54 crystals with direct gaps over 1.2 eV, it missed the refractive index measured below the gap by 3% on average, while Abbe numbers were about a quarter too high, and absorption near the edge was often only half the measured."}, "notes": ["The onsets share the error of HSE06's gap. In our tests on 80 compounds of Cu or Ag, HSE06 missed the measured gap by 0.35 eV on average, and was usually too narrow."], "caution": "The crystal's structure or ground state is in some doubt; see the notes after the results.", "structure": {"cell": {"a": 4.176, "c": 4.614}, "sites": [["Ba", "1a", 0, 0, 0], ["Cu", "1d", "1/3", "2/3", 0.5], ["P", "1f", "2/3", "1/3", 0.5]], "relaxed_in": "r²SCAN", "starting_structure": "a calculated one from the Open Quantum Materials Database"}, "values": {"refractive_index_at_long_wavelengths": 3.27, "electronic_permittivity": 10.7, "refractive_index_at_589_nm": 5.18, "refractive_index_at_589_nm_by_polarisation": {"across c": 5.5, "along c": 4.48}, "birefringence_at_long_wavelengths": 0.353, "birefringence_at_589_nm": 1.025, "abbe_number": null, "onset_of_direct_absorption_at_1_per_μm_eV": 1.81, "onset_above_band_gap_eV": 1.23, "onset_of_direct_absorption_at_10_per_μm_eV": 2.11, "direct_absorption_at_589_nm_per_μm": 9.7, "efficiency_of_an_ideal_solar_cell_0.5_μm_thick_by_direct_absorption_percent": 5.9}, "ground_state": {"method": "r²SCAN", "program": "dft", "energy_above_hull_meV_per_atom": 0, "magnetic_order": "none"}, "notes_on_the_results": {"notes": ["Every transition is moved up by 0.39 eV, which makes the least direct gap 1.25 eV, as in HSE06. The band gap in HSE06 is 0.58 eV, and without phonons nothing is absorbed between the two.", "The transition across r²SCAN's least direct gap, at Γ, is forbidden or nearly so: its Kane energy 2|p|²/m is under 0.01 eV. The first transition at that point whose mean Kane energy is 1 eV or more lies 0.58 eV higher.", "Direct absorption that is under 1 per μm, but can still matter in a thick piece, begins at the least direct gap of 1.25 eV.", "Some polarisation reaches 1 per μm at 1.78 eV, and at 2.10 eV all of them do, a spread of 0.32 eV. By axis, it is first reached at 1.78 eV across c and 2.10 eV along c.", "Up to 8 eV, the mean ε₂, smoothed, has peaks of 22 at 2.4 eV and 12 at 4.2 eV.", "Light of 589 nm lies above the direct gap, so the index there is the real part of a complex one, which we haven't tested and which can change fast with the wavelength. The mean index doesn't rise from 656 nm to 486, where it is 4.34 and 2.73, so it has no Abbe number.", "Sunlight (AM1.5G) offers 63.1 mA/cm² above the band gap of 0.58 eV, of which a film 500 nm thick on a mirror, with no reflection at its front, absorbs 22.2 by direct transitions. With only the radiative loss of a perfect absorber with that gap, a film's efficiency would be 5.9%. With so indirect a gap a real film also absorbs with a phonon's help, as silicon does, and could be far more efficient.", "The remaining notes are on the crystal's structure and ground state.", "In r²SCAN, a gap as narrow as this crystal's is often half the real one, or less."]}, "run_times": {"this_property": ["HSE06 single point with band energies (3 atoms, 294 k-points, bands at 5 k-points): 19 s on 16 vCPUs (AMD EPYC).", "r²SCAN single point with independent-particle optics, 2 runs (3 atoms, 648 k-points): 10 s (1 k-point for the optics, 11 empty bands) and 92 s (19 empty bands) on 4 vCPUs (AMD EPYC).", "Together these used 12 vCPU-minutes."]}}